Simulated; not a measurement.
{"formula": "Rh5InGa4", "space_group": "P4/mmm", "property": "optical response and colour of a metal", "method": {"name": "r²SCAN", "program": "dft", "known_error": "In our tests on 21 metals, its reflectance near 633 nm missed the measured one by 4 percentage points in the median, but by 19 to 28 in copper, TiN and AuAl₂, and in an earlier test by 38 in VN."}, "notes": ["The spectrum is that of independent particles, without local fields or spin–orbit coupling. The free electrons' damping isn't calculated, but taken as 0.1 eV. The transitions between bands are smeared by 0.1 eV, and their lifetimes, which would smooth peaks and dips, are left out.", "A reflectance is a flat surface's at normal incidence, and the colour is that of its mirror reflection in daylight. They and ε are means over polarisations. The film is free-standing and has that mean ε, and the sunlight is AM1.5G. The sphere is far smaller than the wavelength, and a value for a range is a mean over photon energy.", "The lowest plasmon is taken as the first energy at which ε₁ rises through zero with an ε₂ under 2, or under 5 if that zero is sharp. The strongest peak of energy loss can lie far higher. Over 8 eV ε₁ often grazes zero, so the plasmon can be many eV wide, and another zero could have counted. Its energy hasn't been tested against measurement."], "values": {"unscreened_plasma_energy_of_free_electrons_eV": 4.8, "least_unscreened_plasma_energy_over_polarisations_eV": 4.74, "polarisation_of_plasmon_and_onset": "none, as they are those of the mean ε", "lowest_plasmon_eV": 19.04, "interband_onset_eV": null, "reflectance_percent": {"450 nm": 46, "550 nm": 47, "633 nm": 46, "650 nm": 46}, "permittivity_at_633_nm": {"ε1": 2.9, "ε2": 14}, "interband_ε2": {"0.5 eV": 20, "0.75 eV": 25, "1 eV": 27, "1.25 eV": 24, "1.5 eV": 19, "2 eV": 14, "3 eV": 12, "5 eV": 4.9}, "colour_CIELAB": {"L*": 74, "a*": -1, "b*": 1, "C*": 2}, "sunlight_absorbed_by_an_opaque_piece_percent": 46, "daylight_through_a_10_nm_film_percent": 29, "width_of_hyperbolic_range_eV": 0.0, "absorption_of_a_small_sphere_in_water_um2_per_um3": {"400 to 700 nm": 16, "700 to 1350 nm": 6.5}, "mean_interband_ε2_from_800_to_2500_nm": 24}, "structure": {"cell": {"a": 2.986, "c": 15.848}, "sites": [["Rh", "1a", 0, 0, 0], ["Rh", "2g", 0, 0, 0.1893], ["Rh", "2g", 0, 0, 0.3797], ["In", "1d", 0.5, 0.5, 0.5], ["Ga", "2h", 0.5, 0.5, 0.0961], ["Ga", "2h", 0.5, 0.5, 0.2894]], "relaxed_in": "r²SCAN", "starting_structure": "a calculated one from the Open Quantum Materials Database"}, "ground_state": {"method": "r²SCAN", "program": "dft", "energy_above_hull_meV_per_atom": 0, "magnetic_order": "none"}, "notes_on_the_results": {"notes": ["The free electrons' plasma energy is 4.80 eV (4.8 across c and 4.7 along c). The mean ε₁ first rises through zero at 1.76 eV, but with an ε₂ of 14 that is too damped to count as a plasmon. The lowest zero that is sharp, or has little loss, is the plasmon at 19.04 eV.", "Up to 8 eV, the mean ε₂ of the transitions between bands has local peaks of 27 at 1.0 eV and 12 at 6.2 eV. It is already over 1 at 0.3 eV, the lowest energy that is looked at, so no onset is given. A clear window, in which it stays under 1 just above the plasmon, is looked for only where the plasmon lies under 5 eV.", "At 633 nm, by axis, ε is 4.8 + 15i across c and −0.84 + 14i along c. Depending on the polarisation, it reflects 44% across c and 49% along c, a contrast of 5 points.", "Between 0.5 and 5 eV, a small sphere of it in water absorbs with its most prominent peak at 4.59 eV, where its cross-section for each volume is 52 μm² per μm³ and ε is 0.19 + 6.2i for the polarisation that absorbs most. The sphere's plasmon needs ε₁ near −3.5 and a small ε₂.", "From 0.98 eV to 2.28 eV, ε₁ is negative for one polarisation and positive for another, and that is the widest of several such stretches. But to count as hyperbolic it has to be larger in size than ε₂ in both, and no such range is 0.05 eV wide. Within that stretch it comes nearest at 1.84 eV, where ε is 3.9 + 15i across c and −3.1 + 12i along c."]}, "run_times": {"this_property": ["r²SCAN single point with independent-particle optics (10 atoms, 400 k-points, 146 bands, k·p interpolation between the k-points): 1.7 min on 4 vCPUs (AMD EPYC)."]}}